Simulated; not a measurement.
{"series": "Hf0.5Zr0.5O2 with 2 Ga on cation sites and 1 anion vacancy, in a cell of 32 formula units, as a (111) film", "what_changes": "the strain", "about": "These values are gathered from the members' own records, and the series may have further members that aren't given here. A pair of members is compared in the methods that have both. The methods disagree on it if two put it in opposite orders, each by more than any stated margin, and it's otherwise too close to tell if one is within that margin. Signs are counted likewise. A percentage is null where the mean size is within the margin. Agreement between methods doesn't show that they're right.", "quantities": [{"quantity": "the monoclinic (P2₁/c) phase's energy over that of the polar phase in the film's named orientation, in meV per formula unit"}, {"quantity": "the tetragonal (P4₂/nmc) phase's energy over that of the polar phase in the film's named orientation, in meV per formula unit"}, {"quantity": "the best-oriented polar phase's energy over that of the polar phase in the film's named orientation, in meV per formula unit"}, {"quantity": "the polar phase's gap, in eV", "methods_and_checks": ["DFT, from structures that the learned potential PET-MAD proposed. Each semilocal functional has its own relaxations, and any other method is a single point on those of r²SCAN+rVV10. A film is a bulk cell, strained from its own composition's stress-free polar phase. The gap counts a defect's level. The nearest checks against measurements follow. The HSE06 gap, against a film of Hf0.5Zr0.5O2: 6% too high on 1 value (mark 10%). This met our marks."], "agreement": {"margin": 0.03, "all methods": {"on_each_pair's_order": {"agree": 5, "disagree": 0, "too_close_to_tell": 1}}, "r²SCAN against r²SCAN+rVV10": {"on_each_pair's_order": {"agree": 5, "disagree": 0, "too_close_to_tell": 1}, "mean_difference": 0.03, "mean_absolute_difference_as_percent_of_the_mean_size": 0.8}, "PBEsol against r²SCAN+rVV10": {"on_each_pair's_order": {"agree": 5, "disagree": 0, "too_close_to_tell": 1}, "mean_difference": -0.44, "mean_absolute_difference_as_percent_of_the_mean_size": 11.0}, "LDA against r²SCAN+rVV10": {"on_each_pair's_order": {"agree": 5, "disagree": 0, "too_close_to_tell": 1}, "mean_difference": -0.437, "mean_absolute_difference_as_percent_of_the_mean_size": 10.9}, "HSE06 against r²SCAN+rVV10": {"on_each_pair's_order": {"agree": 5, "disagree": 0, "too_close_to_tell": 1}, "mean_difference": 1.13, "mean_absolute_difference_as_percent_of_the_mean_size": 28.2}}}, {"quantity": "the barrier to uniform reversal by the tetragonal structure, in meV per formula unit"}, {"quantity": "the barrier to uniform reversal across the cation planes, in meV per formula unit"}, {"quantity": "the barrier on the lowest free path found, in meV per formula unit"}, {"quantity": "the polarisation that reverses by the tetragonal structure, in μC/cm²", "methods_and_checks": ["DFT, from structures that the learned potential PET-MAD proposed. Each semilocal functional has its own relaxations, and any other method is a single point on those of r²SCAN+rVV10. A film is a bulk cell, strained from its own composition's stress-free polar phase. The nearest checks against measurements follow, for r²SCAN+rVV10. The polarisation by the tetragonal route, against spontaneous ones inferred from Y-doped HfO2 films: 12% off on 3 values (mark 20%). This met our marks. That polarisation, against √3 times the remanent one of (111) HfO2 films with Ce, Y or Zr: 2.1 times as large on 5 values (mark 20%); the changes are 46% off; 2 of 2 go the right way. This missed our marks. A remanent value counts only the part of a film that is polar and switches."], "agreement": {"margin": 0.3, "all methods": {"on_each_pair's_order": {"agree": 3, "disagree": 0}}, "r²SCAN against r²SCAN+rVV10": {"on_each_pair's_order": {"agree": 3, "disagree": 0}, "mean_difference": -2.53, "mean_absolute_difference_as_percent_of_the_mean_size": 5.7}, "PBEsol against r²SCAN+rVV10": {"on_each_pair's_order": {"agree": 3, "disagree": 0}, "mean_difference": 1.0, "mean_absolute_difference_as_percent_of_the_mean_size": 2.3}, "LDA against r²SCAN+rVV10": {"on_each_pair's_order": {"agree": 3, "disagree": 0}, "mean_difference": 3.37, "mean_absolute_difference_as_percent_of_the_mean_size": 7.6}}}, {"quantity": "the polarisation that reverses across the cation planes, in μC/cm²", "methods_and_checks": ["DFT, from structures that the learned potential PET-MAD proposed. Each semilocal functional has its own relaxations, and any other method is a single point on those of r²SCAN+rVV10. A film is a bulk cell, strained from its own composition's stress-free polar phase. The nearest checks against measurements follow, for r²SCAN+rVV10. The polarisation by the tetragonal route, against spontaneous ones inferred from Y-doped HfO2 films: 12% off on 3 values (mark 20%). This met our marks. That polarisation, against √3 times the remanent one of (111) HfO2 films with Ce, Y or Zr: 2.1 times as large on 5 values (mark 20%); the changes are 46% off; 2 of 2 go the right way. This missed our marks. A remanent value counts only the part of a film that is polar and switches."], "agreement": {"margin": 0.3, "all methods": {"on_each_pair's_order": {"agree": 5, "disagree": 0, "too_close_to_tell": 1}}, "r²SCAN against r²SCAN+rVV10": {"on_each_pair's_order": {"agree": 5, "disagree": 0, "too_close_to_tell": 1}, "mean_difference": 1.78, "mean_absolute_difference_as_percent_of_the_mean_size": 2.4}, "PBEsol against r²SCAN+rVV10": {"on_each_pair's_order": {"agree": 5, "disagree": 0, "too_close_to_tell": 1}, "mean_difference": -0.825, "mean_absolute_difference_as_percent_of_the_mean_size": 1.1}, "LDA against r²SCAN+rVV10": {"on_each_pair's_order": {"agree": 5, "disagree": 0, "too_close_to_tell": 1}, "mean_difference": -1.15, "mean_absolute_difference_as_percent_of_the_mean_size": 1.6}}}]}